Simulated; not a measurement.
{"material": "amorphous Sn₃₈Zn₃₃Ga₂₉ oxide", "family": "amorphous oxide semiconductors", "design": {"base": "Zn", "second": "Ga", "second_percent": 29, "third": "Sn", "third_percent": 38, "fourth": null, "fourth_percent": 0}, "nominal_atomic_percent": {"Ga": 11.49, "O": 60.4, "Sn": 15.05, "Zn": 13.07}, "method": "The learned potential PET-MAD-S 1.6 cooled 6 melts of about 100 atoms (starting temperature 3300 to 3800 K) at 72 to 83 K/ps, with its pressure corrected to DFT's, to 45% of their starting temperature, and then to 300 K in a few ps. r²SCAN+rVV10 then relaxed each glass's atoms and volume at 0 K. Springs kept the hot anions from pairing. So fast a quench leaves more disorder than a real glass has, and the composition may really crystallise or unmix. VASP then calculated the cells in r²SCAN+rVV10 at one k-point, without spin. A cell counts as relaxed if no force is over 0.15 eV/Å. A learned potential proposes how the ions follow a strain or a field, and directions in which it slides are pinned. That can leave one cell's modulus a fifth too high. The moduli are Voigt's averages, an upper bound. Neighbours are counted within 1.32 times the cation's usual distance to its three nearest anions, and their means are over the cations. The mean bond length averages each kind of bond's median. The formation energy is from the elements' crystals and molecules, whose runs had their own cutoff and k-meshes, with no correction. The electrons' responses are plain r²SCAN's. ε∞ is from our DFT code, by perturbation theory on a 3×3×3 mesh, with the cells as VASP had relaxed them. The ions' part of κ is VASP's, with Born charges from a finite field at one k-point. The spectrum is VASP's, of independent electrons on a 3×3×3 mesh, with the empty bands raised by HSE06's shift. Tauc's line is fitted where α is 30,000 to 200,000 per cm, and no gap is given where it ends well below the cells' lowest transitions. The index is at 633 nm, from our DFT code's ε∞, with that spectrum's dispersion.", "check_against_measurements": {"summary": "Against measurements on dense films and bulk glasses of oxides and oxynitrides, this method's mean error, and its root-mean-square error in a change, were: density 1% low and 5% (45 cases); Young's modulus 18% low and 21% (29 cases); index 1% high and 3% (34 cases); dielectric constant κ 3% low and 37% (76 cases); Tauc gap 13% low and 23% (31 cases, and 1 with no value). Over amorphous materials of all sorts, they were 1% high and 2% for 50 bond lengths, and 1% high and 13% for 53 coordination numbers. No formation energy or thermal conductivity was compared. Those cases had ε∞ from VASP's finite field at one k-point, so the index and κ with our DFT code's ε∞ haven't been compared with measurements.", "properties": {"density": {"bar": "met", "least_change_taken_as_resolved": "12%"}, "Young's modulus": {"bar": "missed, with an error in a change of 21% (23% among films), against a bar of 11% and 64% for predicting no change", "least_change_taken_as_resolved": "26%"}, "refractive index": {"bar": "missed, with an error in a change of 4.1% among films, against a bar of 3.5% and 19% for predicting no change", "least_change_taken_as_resolved": "7%"}, "dielectric constant κ": {"bar": "missed, with an error in a change of 37% (45% among films), against a bar of 15% and 90% for predicting no change", "least_change_taken_as_resolved": "57%"}, "mean bond length": {"bar": "missed, with an error in a change of 2.7% among films, against a bar of 2% and 22% for predicting no change", "least_change_taken_as_resolved": "4%"}, "mean coordination number": {"bar": "missed, with an error in a change of 13% (15% among films), against a bar of 10% and 69% for predicting no change", "least_change_taken_as_resolved": "17%"}}}, "density_g_per_cm3": {"mean": 6.042, "standard_error": 0.037, "cells": 6}, "youngs_modulus_gpa": {"mean": 123.029, "standard_error": 3.297, "cells": 6}, "refractive_index": {"mean": 2.068, "standard_error": 0.01, "cells": 4}, "static_dielectric_constant": {"mean": 14.445, "standard_error": 0.749, "cells": 4}, "mean_coordination": {"mean": 5.092, "standard_error": 0.029, "cells": 6}, "mean_bond_length_angstrom": {"mean": 2.006, "standard_error": 0.003, "cells": 6}, "formation_energy_ev_per_atom": {"mean": -1.784, "standard_error": 0.005, "cells": 6}, "reuss_lower_bound_on_youngs_modulus_gpa": 116.863, "neighbours": {"Ga": {"O": {"number": 4.7, "median_distance_angstrom": 1.908}}, "O": {"Ga": {"number": 0.906, "median_distance_angstrom": 1.908}, "Sn": {"number": 1.441, "median_distance_angstrom": 2.066}, "Zn": {"number": 0.992, "median_distance_angstrom": 2.01}}, "Sn": {"O": {"number": 5.811, "median_distance_angstrom": 2.066}}, "Zn": {"O": {"number": 4.615, "median_distance_angstrom": 2.01}}}, "notes_on_the_results": {"remarks": ["HSE06's highest filled and lowest empty levels at Γ, which may be a defect's, lie 2.39, 2.63, 2.49, 2.43 eV apart in the cells. It puts the six levels on each side of the gap 1.21 eV further apart, on average, than r²SCAN does.", "No Tauc gap is given, since the fitted line ends below the cells' lowest transitions.", "The cells' own indices are 2.042, 2.064, 2.090, 2.075, and those cells' mean density is 6.047 g/cm³."]}, "run_times": ["r²SCAN response to a field in our DFT code, 4 runs (96 to 101 atoms): 27 to 30 s each on one H100."]}